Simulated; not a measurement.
{"series": "Ba on Si's site in different crystals", "what_changes": "the host, in order of its band gap", "about": "These values are gathered from the members' own records, and the series may have further members that aren't given here. A pair of members is compared in the methods that have both. The methods disagree on it if two put it in opposite orders, each by more than any stated margin, and it's otherwise too close to tell if one is within that margin. Signs are counted likewise. A percentage is null where the mean size is within the margin. Agreement between methods doesn't show that they're right.", "quantities": [{"quantity": "the donor level, at which it stops being positive, in eV below the conduction-band bottom", "methods_and_checks": ["Each member is one guest atom in a supercell at one k-point, corrected for the cell's size, and usually by a larger cell in r²SCAN, which in narrow gaps has four. With VASP its structures were searched for in PBEsol and relaxed in r²SCAN, with rVV10 where that is named. The hybrids HSE06 and DD-RSH-CAM, in our DFT code, start mainly from those and from each other's, and r²SCAN's levels are set against HSE06's band edges, so the three aren't independent. Spin–orbit coupling is left out. Where an element has several sites, members may be on different ones. A value that isn't settled is left out, and the members' own records have further doubts. On 104 measured levels r²SCAN was 14% of the gap off on average, which passed our mark. It missed on 3d metals on a site and in Ge. On 105 measured levels HSE06 was 13% of the gap off on average, which passed our mark. It missed on 3d metals on a site, on interstitials and in Ge. On 98 measured levels DD-RSH-CAM was 16% of the gap off on average, which passed our mark. It missed on 3d metals on a site, on interstitials, in Ge, on single acceptors, on interstitial hydrogen and on 3d metals. The tests of the method as it's run here weren't blind: the calculation, and our rules for which values count, were refined after results on those cases had been seen, though nothing was fitted to them. In earlier blind tests against measurement, all three passed our mark on hydrogen and missed it on single donors, and r²SCAN passed it on 3d metals and missed it on single acceptors. A level in the gap is never negative, so the tally of signs says nothing here."], "members": [{"member": "GeSi3 (P-4m2)", "note": "A spread carrier makes it less sure in DD-RSH-CAM. None is counted, though there may be one, in r²SCAN.", "HSE06": 0.61, "DD-RSH-CAM": 0.59}, {"member": "GeSi (F-43m)", "note": "None is counted, though there may be one, in each method."}, {"member": "Si (Fd-3m)", "r²SCAN": 0.6, "HSE06": 0.69, "DD-RSH-CAM": 0.66}, {"member": "SiC (F-43m)", "r²SCAN": 0.76, "HSE06": 0.98, "DD-RSH-CAM": 0.98}, {"member": "SiC (P6_3mc)", "r²SCAN": 1.92, "HSE06": 2.06, "DD-RSH-CAM": 2.09}, {"member": "Si2CN4 (Aea2)", "note": "None is counted, though there may be one, in r²SCAN. It isn't settled in HSE06 and DD-RSH-CAM."}, {"member": "Si3N4 (P6_3/m)", "note": "None is counted, though there may be one, in r²SCAN. In HSE06 and DD-RSH-CAM a state came from a start with a further trapped hole, which r²SCAN wasn't given.", "HSE06": 5.24, "DD-RSH-CAM": 5.63}, {"member": "ZrSiO4 (I4_1/amd)", "r²SCAN": 5.01, "HSE06": 5.0, "DD-RSH-CAM": 5.41}, {"member": "Si3N4 (P31c)", "note": "None is counted, though there may be one, in r²SCAN. It isn't settled in HSE06 and DD-RSH-CAM."}, {"member": "Si2ON2 (Cmc2_1)", "note": "None is counted, though there may be one, in r²SCAN. It isn't settled in HSE06 and DD-RSH-CAM."}, {"member": "HfSiO4 (I4_1/amd)", "r²SCAN": 5.67, "HSE06": 5.63, "DD-RSH-CAM": 6.1}, {"member": "SiO2 (P3_221)", "note": "It is (+1/−1) in DD-RSH-CAM. It isn't settled in r²SCAN and HSE06.", "DD-RSH-CAM": 6.17}], "agreement": {"margin": 0.05, "all methods": {"on_each_member's_sign": {"agree": 7, "disagree": 0}, "on_each_pair's_order": {"agree": 21, "disagree": 0}}, "HSE06 against DD-RSH-CAM": {"on_each_member's_sign": {"agree": 7, "disagree": 0}, "on_each_pair's_order": {"agree": 21, "disagree": 0}, "mean_difference": -0.179, "mean_absolute_difference_as_percent_of_the_mean_size": 6.3, "mean_absolute_difference_in_changes_between_members_as_percent_of_their_mean_size": 8.9}, "r²SCAN against DD-RSH-CAM": {"on_each_member's_sign": {"agree": 5, "disagree": 0}, "on_each_pair's_order": {"agree": 10, "disagree": 0}, "mean_difference": -0.256, "mean_absolute_difference_as_percent_of_the_mean_size": 8.4, "mean_absolute_difference_in_changes_between_members_as_percent_of_their_mean_size": 6.3}}}, {"quantity": "the acceptor level, at which it turns negative, in eV above the valence-band top", "methods_and_checks": ["Each member is one guest atom in a supercell at one k-point, corrected for the cell's size, and usually by a larger cell in r²SCAN, which in narrow gaps has four. With VASP its structures were searched for in PBEsol and relaxed in r²SCAN, with rVV10 where that is named. The hybrids HSE06 and DD-RSH-CAM, in our DFT code, start mainly from those and from each other's, and r²SCAN's levels are set against HSE06's band edges, so the three aren't independent. Spin–orbit coupling is left out. Where an element has several sites, members may be on different ones. A value that isn't settled is left out, and the members' own records have further doubts. On 104 measured levels r²SCAN was 14% of the gap off on average, which passed our mark. It missed on 3d metals on a site and in Ge. On 105 measured levels HSE06 was 13% of the gap off on average, which passed our mark. It missed on 3d metals on a site, on interstitials and in Ge. On 98 measured levels DD-RSH-CAM was 16% of the gap off on average, which passed our mark. It missed on 3d metals on a site, on interstitials, in Ge, on single acceptors, on interstitial hydrogen and on 3d metals. The tests of the method as it's run here weren't blind: the calculation, and our rules for which values count, were refined after results on those cases had been seen, though nothing was fitted to them. In earlier blind tests against measurement, all three passed our mark on hydrogen and missed it on single donors, and r²SCAN passed it on 3d metals and missed it on single acceptors. A level in the gap is never negative, so the tally of signs says nothing here."], "members": [{"member": "GeSi3 (P-4m2)", "r²SCAN": 0.65, "HSE06": 0.57, "DD-RSH-CAM": 0.47}, {"member": "GeSi (F-43m)", "r²SCAN": 0.75, "HSE06": 0.73, "DD-RSH-CAM": 0.65}, {"member": "Si (Fd-3m)", "r²SCAN": 0.83, "HSE06": 0.79, "DD-RSH-CAM": 0.75}, {"member": "SiC (F-43m)", "r²SCAN": 1.9, "HSE06": 1.77, "DD-RSH-CAM": 1.92}, {"member": "SiC (P6_3mc)", "r²SCAN": 1.66, "HSE06": 1.45, "DD-RSH-CAM": 1.62}, {"member": "Si2CN4 (Aea2)", "r²SCAN": 1.36, "HSE06": 1.15, "DD-RSH-CAM": 2.13}, {"member": "Si3N4 (P6_3/m)", "note": "It isn't settled in r²SCAN. In HSE06 and DD-RSH-CAM a state came from a start with a further trapped hole, which r²SCAN wasn't given.", "HSE06": 1.06, "DD-RSH-CAM": 1.84}, {"member": "ZrSiO4 (I4_1/amd)", "note": "It is (0/−2) in HSE06 and DD-RSH-CAM. It rests on a trapped carrier's orbital in r²SCAN.", "r²SCAN": 2.79, "HSE06": 2.97, "DD-RSH-CAM": 4.07}, {"member": "Si3N4 (P31c)", "note": "It is (0/−2) in HSE06. It isn't settled in r²SCAN.", "HSE06": 2.79, "DD-RSH-CAM": 3.46}, {"member": "Si2ON2 (Cmc2_1)", "r²SCAN": 2.0, "HSE06": 1.83, "DD-RSH-CAM": 3.04}, {"member": "HfSiO4 (I4_1/amd)", "note": "It is (0/−2) in HSE06 and DD-RSH-CAM. It isn't settled in r²SCAN.", "HSE06": 3.07, "DD-RSH-CAM": 4.19}, {"member": "SiO2 (P3_221)", "note": "It is (+1/−1) in DD-RSH-CAM. It isn't settled in r²SCAN and HSE06.", "DD-RSH-CAM": 4.79}], "agreement": {"margin": 0.05, "all methods": {"on_each_member's_sign": {"agree": 11, "disagree": 0}, "on_each_pair's_order": {"agree": 52, "disagree": 3}}, "HSE06 against DD-RSH-CAM": {"on_each_member's_sign": {"agree": 11, "disagree": 0}, "on_each_pair's_order": {"agree": 52, "disagree": 3}, "mean_difference": -0.542, "mean_absolute_difference_as_percent_of_the_mean_size": 26.5, "mean_absolute_difference_in_changes_between_members_as_percent_of_their_mean_size": 39.1}, "r²SCAN against DD-RSH-CAM": {"on_each_member's_sign": {"agree": 8, "disagree": 0}, "on_each_pair's_order": {"agree": 26, "disagree": 2}, "mean_difference": -0.339, "mean_absolute_difference_as_percent_of_the_mean_size": 24.0, "mean_absolute_difference_in_changes_between_members_as_percent_of_their_mean_size": 44.6}}}, {"quantity": "formation energy from the elements at 0 K, with the Fermi level in mid-gap, in eV", "methods_and_checks": ["The guest comes from its element at 0 K, and any atom that it replaces returns to its own, so no compound limits their chemical potentials. The Fermi level is in the middle of HSE06's gap, and each method has its own lowest charge there. The elements have r²SCAN's structures and magnetic orders in each method, but for weak moments and moves worth under 0.05 eV, and any change that r²SCAN found in a larger supercell is added in each. Unless it's noted otherwise, the r²SCAN and rev-vdW-DF2 values are VASP's, shifted by our DFT code's difference from it on single points in r²SCAN. The HSE06 value comes from the same code and supercells as its levels, with no dispersion forces. The rev-vdW-DF2 value comes from single points in VASP on r²SCAN's structures and spins, at each charge within 0.5 eV of the lowest in r²SCAN. HSE06's and rev-vdW-DF2's formation energies haven't been checked against measurements."], "members": [{"member": "GeSi3 (P-4m2)", "r²SCAN": 3.14, "HSE06": 3.33, "rev-vdW-DF2": 2.72}, {"member": "GeSi (F-43m)", "r²SCAN": 2.76, "HSE06": 2.97, "rev-vdW-DF2": 2.26}, {"member": "Si (Fd-3m)", "r²SCAN": 3.54, "HSE06": 3.7, "rev-vdW-DF2": 3.09}, {"member": "SiC (F-43m)", "r²SCAN": 9.23, "HSE06": 9.66, "rev-vdW-DF2": 9.32}, {"member": "SiC (P6_3mc)", "note": "The charge in mid-gap is 0 in r²SCAN, −1 in HSE06, −1 in rev-vdW-DF2.", "r²SCAN": 9.15, "HSE06": 9.27, "rev-vdW-DF2": 8.77}, {"member": "Si2CN4 (Aea2)", "r²SCAN": 2.35, "rev-vdW-DF2": 1.89}, {"member": "Si3N4 (P6_3/m)", "note": "In HSE06 and DD-RSH-CAM a state came from a start with a further trapped hole, which r²SCAN wasn't given.", "r²SCAN": 5.95, "HSE06": 6.04, "rev-vdW-DF2": 5.34}, {"member": "ZrSiO4 (I4_1/amd)", "r²SCAN": 8.8, "HSE06": 8.89, "rev-vdW-DF2": 8.17}, {"member": "Si3N4 (P31c)", "r²SCAN": 5.35}, {"member": "Si2ON2 (Cmc2_1)", "r²SCAN": 5.7, "rev-vdW-DF2": 4.99}, {"member": "HfSiO4 (I4_1/amd)", "note": "The shift of VASP's values is 0.24 eV upwards.", "r²SCAN": 8.71, "HSE06": 8.91, "rev-vdW-DF2": 8.31}], "agreement": {"margin": 0.1, "all methods": {"on_each_member's_sign": {"agree": 10, "disagree": 0}, "on_each_pair's_order": {"agree": 43, "disagree": 0, "too_close_to_tell": 2}}, "rev-vdW-DF2 against r²SCAN": {"on_each_member's_sign": {"agree": 10, "disagree": 0}, "on_each_pair's_order": {"agree": 43, "disagree": 0, "too_close_to_tell": 2}, "mean_difference": -0.447, "mean_absolute_difference_as_percent_of_the_mean_size": 7.8, "mean_absolute_difference_in_changes_between_members_as_percent_of_their_mean_size": 6.8}, "HSE06 against r²SCAN": {"on_each_member's_sign": {"agree": 8, "disagree": 0}, "on_each_pair's_order": {"agree": 26, "disagree": 0, "too_close_to_tell": 2}, "mean_difference": 0.186, "mean_absolute_difference_as_percent_of_the_mean_size": 2.9, "mean_absolute_difference_in_changes_between_members_as_percent_of_their_mean_size": 3.5}}}]}